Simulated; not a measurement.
{"formula": "ZnSnO2", "space_group": "C2/m", "property": "phonon spectrum", "method": {"name": "harmonic phonons by finite displacements in r²SCAN", "program": "The DFT code for the forces and phonopy 4.13 for the interpolation, with our own scripts for the force constants and sums", "known_error": "In our tests of r²SCAN on insulators without moments, the highest optical frequency at Γ, without any longitudinal shift, was typically 1.3% from the measured one (91 crystals) and the entropy at 298 K 1.2% (62), with nine in ten within about 6 and 4%, but one soft polar mode was 30% too low."}, "notes": ["The force constants are from frozen waves at 6 distinct wavevectors, on a superlattice that is at least 6 Å across.", "The LO–TO splitting is from Born charges and ε∞ found by perturbation theory with r²SCAN.", "The optical frequencies at Γ are without the shift of the longitudinal modes.", "The sums over the modes are given whether or not the crystal survives to each temperature, and leave out anharmonicity and thermal expansion.", "An instability between the calculated wavevectors could be missed, as could a weak one to a uniform strain.", "The Debye temperature is that of a Debye spectrum with the same mean frequency, and can lie far from the usual one, which rests on the sound waves.", "The dispersion's lines are in the reciprocal axes of the conventional cell, and run from Γ up to the wave that doubles the primitive cell. A point with * is interpolated, which is least sure for the lowest branches, and can make a real mode imaginary. At ζ = 0 the longitudinal modes have their shift for that direction. On a superlattice under 10 Å across, a low mode with * can be off by half or more, as one was in our test of HfVGe. Here the interpolation may well make the lowest modes too soft.", "Wavevectors q are in the reciprocal axes of the conventional cell.", "The values leave out spin–orbit coupling.", "The remaining notes are on the crystal's structure and ground state.", "The gap of an oxide of Zn, Cd, In or tetravalent Sn in r²SCAN is often half the real one."], "caution": "Some of these results are doubtful; see the notes after them.", "values": {"has_imaginary_modes": null, "highest_frequency_cm-1": 601, "optical_frequencies_at_gamma_cm-1": [48, 55, 59, 62, 69, 70, 93, 95, 107, 115, 116, 126, 127, 131, 135, 151, 165, 180, 192, 236, 248, 250, 279, 288, 296, 302, 306, 346, 350, 386, 386, 408, 412, 428, 444, 449, 450, 458, 474, 514, 526, 529, 535, 580, 591], "highest_longitudinal_frequency_at_gamma_cm-1": 595, "frequencies_at_zone_boundary_cm-1": {"q = (1, 0, 1/2)": [13, 35, 36, 41, 49, 51, 61, 66, 70, 71, 106, 113, 117, 120, 120, 130, 134, 136, 162, 166, 179, 191, 244, 247, 257, 278, 285, 304, 305, 309, 335, 382, 388, 406, 417, 422, 425, 445, 448, 449, 466, 486, 520, 530, 533, 548, 591, 594], "q = (0, 0, 1/2)": [31, 37, 40, 41, 50, 58, 66, 73, 79, 88, 96, 107, 110, 118, 121, 121, 129, 134, 163, 170, 174, 194, 225, 244, 259, 278, 288, 302, 304, 319, 347, 361, 384, 386, 416, 420, 420, 446, 449, 455, 465, 514, 523, 532, 536, 558, 570, 598], "q = (1, 0, 0)": [32, 35, 43, 49, 49, 54, 63, 70, 78, 78, 90, 108, 118, 120, 124, 126, 137, 137, 139, 166, 178, 191, 240, 242, 253, 285, 291, 304, 306, 316, 345, 353, 382, 387, 419, 424, 428, 439, 452, 454, 470, 503, 518, 521, 539, 544, 584, 601], "q = (1/2, 1/2, 0)": [62, 71, 77, 83, 84, 88, 97, 101, 106, 111, 116, 121, 126, 129, 139, 144, 155, 173, 196, 196, 202, 218, 238, 250, 254, 258, 265, 310, 314, 336, 351, 376, 378, 388, 401, 406, 443, 449, 463, 476, 478, 495, 510, 513, 532, 533, 564, 572], "q = (1/2, 1/2, 1/2)": [63, 71, 76, 81, 85, 90, 92, 102, 110, 110, 116, 122, 123, 130, 136, 145, 154, 175, 192, 199, 202, 218, 237, 250, 252, 258, 265, 307, 318, 332, 353, 368, 388, 394, 396, 401, 446, 453, 462, 466, 480, 498, 509, 517, 530, 532, 567, 569]}, "dispersion_cm-1": {"(ζ, 0, 0)": {"ζ = 0": [0, 0, 0, 48, 55, 59, 62, 69, 70, 93, 97, 107, 115, 116, 126, 127, 131, 135, 151, 166, 180, 192, 236, 249, 250, 279, 288, 301, 302, 305, 350, 351, 385, 386, 412, 417, 428, 444, 449, 450, 474, 503, 526, 528, 535, 564, 588, 591], "ζ = 1/2*": [24, 25, 47, 48, 56, 58, 62, 67, 67, 75, 104, 107, 116, 118, 120, 128, 130, 135, 152, 163, 179, 194, 232, 244, 258, 282, 287, 304, 304, 308, 342, 359, 383, 386, 418, 418, 424, 446, 449, 459, 469, 502, 521, 530, 536, 555, 585, 596], "ζ = 1": [32, 35, 43, 49, 49, 54, 63, 70, 78, 78, 90, 108, 118, 120, 124, 126, 137, 137, 139, 166, 178, 191, 240, 242, 253, 285, 291, 304, 306, 316, 345, 353, 382, 387, 419, 424, 428, 439, 452, 454, 470, 503, 518, 521, 539, 544, 584, 601]}, "(0, ζ, 0)": {"ζ = 0": [0, 0, 0, 48, 55, 59, 62, 69, 70, 93, 95, 107, 115, 115, 126, 127, 131, 135, 151, 165, 180, 192, 236, 248, 250, 279, 288, 296, 305, 335, 346, 350, 385, 408, 412, 427, 444, 446, 450, 458, 474, 506, 514, 526, 529, 535, 580, 591], "ζ = 1/2*": [60, 75, 76, 82, 86, 87, 89, 103, 107, 113, 121, 123, 125, 129, 133, 146, 155, 175, 193, 198, 202, 219, 237, 250, 253, 258, 265, 310, 314, 336, 350, 376, 376, 391, 401, 404, 443, 448, 464, 465, 483, 498, 504, 523, 525, 535, 564, 571], "ζ = 1": [32, 35, 43, 49, 49, 54, 63, 70, 78, 78, 90, 108, 118, 120, 124, 126, 137, 137, 139, 166, 178, 191, 240, 242, 253, 285, 291, 304, 306, 316, 345, 353, 382, 387, 419, 424, 428, 439, 452, 454, 470, 503, 518, 521, 539, 544, 584, 601]}, "(0, 0, ζ)": {"ζ = 0": [0, 0, 0, 48, 55, 59, 62, 70, 73, 93, 96, 107, 115, 123, 126, 127, 131, 135, 152, 170, 180, 192, 239, 250, 253, 279, 288, 302, 303, 305, 350, 350, 385, 386, 412, 427, 428, 444, 449, 450, 474, 513, 526, 528, 535, 554, 582, 591], "ζ = 1/4*": [17, 20, 37, 47, 52, 56, 65, 71, 72, 90, 100, 107, 116, 118, 123, 124, 128, 134, 159, 167, 178, 193, 230, 247, 257, 278, 288, 302, 305, 311, 347, 357, 385, 386, 415, 421, 426, 445, 449, 453, 469, 514, 524, 531, 536, 556, 576, 595], "ζ = 1/2": [31, 37, 40, 41, 50, 58, 66, 73, 79, 88, 96, 107, 110, 118, 121, 121, 129, 134, 163, 170, 174, 194, 225, 244, 259, 278, 288, 302, 304, 319, 347, 361, 384, 386, 416, 420, 420, 446, 449, 455, 465, 514, 523, 532, 536, 558, 570, 598]}}, "density_of_states": {"bin_width_cm-1": 40, "percent_of_modes": [3, 10, 13, 10, 9, 4, 7, 5, 6, 4, 6, 8, 5, 6, 4, 0]}, "mean_frequency_cm-1": 272, "mean_frequency_by_element_cm-1": {"Zn": 177, "Sn": 128, "O": 392}, "debye_temperature_of_the_mean_frequency_K": 523, "widest_gap_cm-1": 0, "zero_point_energy_meV_per_atom": 50.7, "vibrational_free_energy_meV_per_atom": {"50 K": 50, "100 K": 47, "200 K": 32, "298 K": 8, "600 K": -103, "1000 K": -307}, "vibrational_entropy_J_per_K_mol_atoms": {"50 K": 3.5, "100 K": 9.2, "200 K": 19.1, "298 K": 26.9, "600 K": 42.7, "1000 K": 55.0}, "isochoric_heat_capacity_J_per_K_mol_atoms": {"50 K": 5.5, "100 K": 10.9, "200 K": 17.8, "298 K": 20.9, "600 K": 23.8, "1000 K": 24.5}, "isochoric_specific_heat_at_298_K_J_per_g_K": 0.388, "mean_on_site_force_constant_N_per_m": {"Zn": 162, "Sn": 172, "O": 162}, "rms_displacement_along_one_axis_at_298_K_Å": null, "rms_displacement_along_one_axis_at_0_K_Å": null, "rms_displacement_by_axis_at_298_K_Å": null}, "structure": {"cell": {"a": 16.065, "b": 3.383, "c": 11.895, "beta": 130.9}, "sites": [["Zn", "4i", 0.0848, 0, 0.1935], ["Zn", "4i", 0.1843, 0, 0.5887], ["Sn", "4i", 0.3209, 0, 0.9442], ["Sn", "4i", 0.4839, 0, 0.3318], ["O", "4i", 0.0752, 0, 0.976], ["O", "4i", 0.0879, 0, 0.3661], ["O", "4i", 0.3351, 0, 0.7736], ["O", "4i", 0.392, 0, 0.4347]], "relaxed_in": "r²SCAN", "starting_structure": "a calculated one from the Alexandria database"}, "ground_state": {"method": "r²SCAN", "program": "dft", "energy_above_hull_meV_per_atom": 128, "magnetic_order": "none"}, "notes_on_the_results": {"notes": ["No mode is imaginary at the wavevectors that were calculated. Between them the interpolation dips to 34i cm⁻¹ in a few modes, which is probably its own error. Calculated directly at q = (1/5, 1/5, −1/5), where it gave 31i, the lowest mode is 30 cm⁻¹.", "The zone's boundary is listed only where a wave doubles the cell. The softest mode there has 41% of its kinetic energy on Sn, 40% on Zn and 19% on O, and moves the atoms mostly along b.", "The spectrum has no gap wider than 6 cm⁻¹.", "The displacements are unsettled and may be far off, and the sums at 50 to 200 K are less sure than the rest, since they rest on the longest waves, which the interpolation makes too soft.", "A mode at Γ or on the zone's boundary is too soft, beside the calculation's noise, to be sure of its frequency or that it's real.", "The remaining notes are on the crystal's structure and ground state.", "The crystal's relaxation began in space group P-1 with 16 atoms in the primitive cell, and ended within 0.03 Å of the higher symmetry of space group C2/m.", "Learned potentials relaxed some other structures of this formula and put them higher, and DFT didn't calculate them, so one may still be lower."]}, "run_times": {"this_property": ["r²SCAN single point, 2 runs (16 atoms): 26 s (96 k-points) and 40 s (120 k-points) on 4 vCPUs (AMD EPYC).", "r²SCAN single point, 152 runs: from 10 s (16 atoms, 96 k-points) to 79 s (80 atoms, 24 k-points) on 16 vCPUs, summing to 73 min.", "r²SCAN DFPT permittivity and Born charges with their ground state (16 atoms, 72 k-points, further k-points of its own for the field's response): 29 s on 16 vCPUs (AMD EPYC).", "phonopy, phonon spectrum and thermal properties from given force constants (16 atoms): 7 s on 4 vCPUs (AMD EPYC).", "phonopy, phonon density of states from given force constants (16 atoms): 3 s on 4 vCPUs (AMD EPYC).", "phonopy, phonon dispersion from given force constants (16 atoms): 2 s on 4 vCPUs (AMD EPYC).", "Together these used 20 vCPU-hours."]}}